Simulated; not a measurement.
{"formula": "Y2NBr2Cl", "space_group": "C2/m", "property": "orbital make-up of the electronic states", "method": {"name": "r²SCAN+rVV10, with Löwdin's projections of the states", "program": "our DFT code", "known_error": "In our tests on 61 crystals, our DFT code and VASP agreed within 0.05 eV on a centre and 1 point on a share nine times in ten, but another choice of orbitals often changes a share by 10 to 60% of itself, and typically moves a centre by 0.1 eV, or by 0.3 for an early metal's d and 0.7 for a metal's p."}, "notes": ["Our DFT code projects the states on free atoms' orbitals, made orthogonal by Löwdin's method, and our own script averages over energy, so counts and shares are approximate.", "A shell's centre is the mean energy of the middle 80% of its filled states, over all its element's atoms, and its marks are the means around their 10% and 90% points. Its count includes its share of the bonds, so a formally empty shell has one too.", "What a shell has below the lowest energy that is counted, as in the 2s bands of N, O and F, is left out, so its count can be short.", "Energies are from the valence-band top, and states are counted down to −12 eV. A shell may have gaps between its marks, so its centre is a mean and needn't be a level. Weight in a distant band can pull a mark far out, and the centre too.", "The shares of the highest filled and the lowest empty state are means over any states that are degenerate with them. Those within 0.3 eV can differ, since a flatter band nearby can outweigh that state.", "The rest of the states lies in shells that aren't named, such as most elements' outer s, or in no orbital, as between the atoms. Most metals' empty p shells aren't projected on, so their neighbours' counts and shares take in part of that weight.", "The d shell of Y is wide enough to take in part of the neighbours' states, so its weight in the filled states can be too high.", "These states are calculated without spin–orbit coupling, which would split Br 4p.", "The remaining notes are on the crystal's structure and ground state.", "The gap of a halide in r²SCAN+rVV10 is typically 25 to 35% too narrow, by our tests."], "caution": "The crystal's structure or ground state is in some doubt; see the notes after the results.", "values": {"filled_shells": {"Y 4d": {"electrons_per_atom": 1.6, "centre_eV": -2.45, "lower_mark_eV": -7.5, "upper_mark_eV": -0.7}, "N 2p": {"electrons_per_atom": 4.1, "centre_eV": -1.03, "lower_mark_eV": -2.4, "upper_mark_eV": -0.4}, "Br 4p": {"electrons_per_atom": 5.4, "centre_eV": -2.48, "lower_mark_eV": -3.7, "upper_mark_eV": -1.3}, "Cl 3p": {"electrons_per_atom": 5.4, "centre_eV": -3.74, "lower_mark_eV": -4.6, "upper_mark_eV": -2.2}}, "shares_within_0.3_eV_of_the_valence_band_top_percent": {"N 2p": 76, "Y 4d": 12, "Br 4p": 7, "Cl 3p": 1, "the rest": 3}, "shares_within_0.3_eV_of_the_conduction_band_bottom_percent": {"Y 4d": 70, "Br 4p": 8, "Cl 3p": 7, "N 2p": 2, "the rest": 13}, "shares_of_the_highest_filled_state_percent": {"N 2p": 80, "Y 4d": 10, "Br 4p": 5, "Cl 3p": 2, "the rest": 4}, "shares_of_the_lowest_empty_state_percent": {"Y 4d": 71, "Br 4p": 7, "Cl 3p": 7, "N 2p": 1, "the rest": 14}}, "structure": {"cell": {"a": 15.981, "b": 3.851, "c": 10.578, "beta": 118.97}, "sites": [["Y", "4i", 0.0862, 0, 0.4533], ["Y", "4i", 0.367, 0, 0.2128], ["N", "4i", 0.0733, 0, 0.6551], ["Br", "4i", 0.16, 0, 0.0224], ["Br", "4i", 0.4441, 0, 0.7674], ["Cl", "4i", 0.2811, 0, 0.3931]], "relaxed_in": "r²SCAN+rVV10", "starting_structure": "a calculated one from the Open Quantum Materials Database"}, "ground_state": {"method": "r²SCAN+rVV10", "program": "our DFT code", "energy_above_hull_meV_per_atom": 0, "magnetic_order": "none"}, "notes_on_the_results": {"notes": ["The remaining notes are on the crystal's structure and ground state.", "The crystal's strongest bonds, judged by their lengths, formed layers before its relaxation, and now form a three-dimensional network."]}, "run_times": {"this_property": ["Our DFT code, r²SCAN+rVV10 single point with density of states (12 atoms, 7×7×7 k-mesh, 15×15×15 k-mesh for the density of states): 1.9 min on 16 vCPUs (AMD EPYC)."]}}